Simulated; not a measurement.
{"formula": "CsCuBrCl", "space_group": "Cmcm", "property": "orbital make-up of the electronic states", "method": {"name": "r²SCAN+rVV10, with Löwdin's projections of the states", "program": "our DFT code", "known_error": "In our tests on 61 crystals, our DFT code and VASP agreed within 0.05 eV on a centre and 1 point on a share nine times in ten, but another choice of orbitals often changes a share by 10 to 60% of itself, and typically moves a centre by 0.1 eV, or by 0.3 for an early metal's d and 0.7 for a metal's p."}, "notes": ["Our DFT code projects the states on free atoms' orbitals, made orthogonal by Löwdin's method, and our own script averages over energy, so counts and shares are approximate.", "A shell's centre is the mean energy of the middle 80% of its filled states, over all its element's atoms, and its marks are the means around their 10% and 90% points. Its count includes its share of the bonds, so a formally empty shell has one too.", "Energies are from the valence-band top, and states are counted down to −12 eV, or −17 for Cs 5p, Br 4p and Cl 3p. A shell may have gaps between its marks, so its centre is a mean and needn't be a level. Weight in a distant band can pull a mark far out, and the centre too.", "The shares of the highest filled and the lowest empty state are means over any states that are degenerate with them. Those within 0.3 eV can differ, since a flatter band nearby can outweigh that state.", "The empty d shell of Cs isn't projected on, so the other atoms' shares take in part of that weight.", "These states are calculated without spin–orbit coupling, which would split Br 4p and Cs 5p.", "The remaining notes are on the crystal's structure and ground state.", "r²SCAN binds monovalent Cu in halides too weakly against divalent Cu and the metal, by 0.3 to 0.5 eV for each Cu atom in our tests against measurement. So it makes the real CuCl, CuBr and CuI unstable, and halides with less Cu too stable.", "r²SCAN+rVV10 puts Cu's and Ag's filled d levels too high, so such a compound's gap is typically 1 to 2 eV too narrow, and can close."], "caution": "Some of these results are doubtful; see the notes after them.", "structure": {"cell": {"a": 4.221, "b": 15.273, "c": 7.292}, "sites": [["Cs", "4c", 0, 0.3708, 0.25], ["Cu", "4c", 0, 0.0973, 0.25], ["Br", "4c", 0, 0.6785, 0.25], ["Cl", "4a", 0, 0, 0]], "relaxed_in": "r²SCAN+rVV10", "starting_structure": "a calculated one, made by putting other elements into a structure from the Materials Project or the Crystallography Open Database and relaxing it with the learned potential PET-OMat"}, "values": {"filled_shells": {"Cs 5p": {"electrons_per_atom": 6.0, "centre_eV": -8.57, "lower_mark_eV": -8.9, "upper_mark_eV": -8.0}, "Cu 3d": {"electrons_per_atom": 9.9, "centre_eV": -0.91, "lower_mark_eV": -2.7, "upper_mark_eV": -0.3}, "Br 4p": {"electrons_per_atom": 5.6, "centre_eV": -3.77, "lower_mark_eV": -4.9, "upper_mark_eV": -2.0}, "Cl 3p": {"electrons_per_atom": 5.7, "centre_eV": -4.01, "lower_mark_eV": -5.6, "upper_mark_eV": -2.2}}, "shares_within_0.3_eV_of_the_valence_band_top_percent": {"Cu 3d": 75, "Br 4p": 12, "Cl 3p": 11, "the rest": 2}, "shares_within_0.3_eV_of_the_conduction_band_bottom_percent": {"Br 4p": 5, "Cu 3d": 2, "Cl 3p": 1, "the rest": 92}, "shares_of_the_highest_filled_state_percent": {"Cu 3d": 74, "Cl 3p": 20, "Br 4p": 5, "the rest": 1}, "shares_of_the_lowest_empty_state_percent": {"Br 4p": 4, "Cu 3d": 2, "the rest": 94}}, "ground_state": {"method": "r²SCAN+rVV10", "program": "our DFT code", "energy_above_hull_meV_per_atom": 20, "magnetic_order": "none"}, "notes_on_the_results": {"notes": ["The highest energy at which Cs 5p holds most of the states is −8.23 eV, and the next band begins 2.05 eV above that.", "The rest of the states lies in shells that aren't named, such as most elements' outer s, or in no orbital, as between the atoms. At the conduction-band bottom it is so large that the named shells are a poor description. Most metals' empty p shells aren't projected on, so their neighbours' counts and shares take in part of that weight."]}, "run_times": {"this_property": ["Our DFT code, r²SCAN+rVV10 single point with density of states (8 atoms, 144 k-points, 1,568-point k-mesh for the density of states): 39 s on 16 vCPUs (Intel Xeon)."]}}